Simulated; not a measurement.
{"formula": "CaCd3F8", "space_group": "Pm-3m", "property": "spin–orbit splittings at the band edges", "method": {"name": "r²SCAN with spin–orbit coupling", "program": "dft", "known_error": "In our tests on 11 semiconductors with no atom heavier than tellurium, r²SCAN's split-off energies were typically 5% under the measured ones (in Carrier and Wei, arXiv:cond-mat/0403409), while its gaps are usually too narrow, and its spin splittings have had only one test against measurement (Sakano et al., arXiv:1205.3005)."}, "notes": ["The bands, and so the gap, were made self-consistent with spin–orbit coupling, with no atom moved.", "The crystal has an inversion, which with time reversal keeps every level twofold, so no band's spins are split.", "The remaining notes are on the crystal's structure and ground state.", "The gap of a halide in r²SCAN is typically 25 to 35% too narrow, by our tests."], "values": {"r²SCAN_gap_without_the_coupling_eV": 4.36, "r²SCAN_gap_with_the_coupling_eV": 4.36, "valence_top_at": "X", "conduction_bottom_at": "Γ", "valence_spin_splitting_meV": 0, "valence_spin_splitting_coefficient_α_eV_Å": 0, "conduction_spin_splitting_meV": 0, "conduction_spin_splitting_coefficient_α_eV_Å": 0}, "structure": {"cell": {"a": 5.402}, "sites": [["Ca", "1a", 0, 0, 0], ["Cd", "3c", 0, 0.5, 0.5], ["F", "8g", 0.2504, 0.2504, 0.2504]], "relaxed_in": "r²SCAN", "starting_structure": "a calculated one from the Alexandria database"}, "ground_state": {"method": "r²SCAN", "program": "dft", "energy_above_hull_meV_per_atom": 2, "magnetic_order": "none"}, "notes_on_the_results": {"notes": ["Without the coupling, neither edge is a threefold level that lies clear of the other bands, so no split-off energy is given."]}, "run_times": {"this_property": ["r²SCAN+SOC single point with band energies (12 atoms, 54 k-points, with a search for the band edges over many further k-points): 4 s on 16 vCPUs (AMD EPYC)."]}}